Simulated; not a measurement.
{"formula": "UIrGa", "space_group": "P-62m", "property": "Bader charges", "method": {"name": "r²SCAN, with Bader's analysis of the density", "program": "our DFT code", "known_error": "In our tests on over 100 crystals, our DFT code's and VASP's mean charges of an element differed by 0.01 e in the median, and by about 0.3 e at most, in perchlorates, where our DFT code's match a calculation with all the electrons."}, "notes": ["Sites are numbered by element in the order of the structure's list, and are given only where an element's atoms differ by 0.05 e or more.", "A Bader charge is not an oxidation state: in a salt it's usually smaller, and in an alloy it also counts how the atoms share the space.", "Our own script averages the atoms' charges, and gives any maximum of the density on a bond between two like atoms of a non-metal or metalloid to those atoms.", "Electrons between the atoms, as in an electride, count as an atom's unless the density has a maximum there.", "The values leave out spin–orbit coupling.", "The remaining notes are on the crystal's structure and ground state.", "A partly filled 5f shell has several states in r²SCAN, and a calculation can end in one that is up to 0.1 eV per atom above the lowest, with another gap and another ranking of the magnetic orders. In our tests, r²SCAN's volumes for metals with moments on uranium ran from 4% too small to 7% too large.", "DFT can miss strong correlation in the 5f bands of uranium, so the real states at the Fermi level may be quite different.", "r²SCAN can give a metal moments that are too large, or that the real one lacks, and can choose the wrong order."], "caution": "The crystal's structure or ground state is in some doubt; see the notes after the results.", "structure": {"cell": {"a": 7.019, "c": 3.991}, "sites": [["U", "3f", 0.4216, 0, 0], ["Ir", "1a", 0, 0, 0], ["Ir", "2d", "1/3", "2/3", 0.5], ["Ga", "3g", 0.7604, 0, 0.5]], "relaxed_in": "r²SCAN", "starting_structure": "a calculated one from the Open Quantum Materials Database"}, "values": {"mean_charges_e": {"U": 1.49, "Ir": -1.64, "Ga": 0.15}, "charges_of_unlike_sites_e": {"Ir1": -1.59, "Ir2": -1.67}, "mean_basin_volumes_Å3": {"U": 19.6, "Ir": 22.6, "Ga": 14.5}}, "ground_state": {"method": "r²SCAN", "program": "our DFT code", "energy_above_hull_meV_per_atom": 0, "magnetic_order": "antiferromagnetic"}, "notes_on_the_results": {"notes": ["The remaining notes are on the crystal's structure and ground state.", "The ground state's moments on uranium are the spins alone, without the orbital moments that spin–orbit coupling brings. The real moments on uranium, and their order, may be quite different, and in many such metals they vanish.", "In its magnetic order, a distortion shifts atoms by up to 0.02 Å, which is averaged out in the structure that is given."]}, "run_times": {"this_property": ["Our DFT code, r²SCAN single point with Bader charges (18 atoms, 288 k-points, spin-polarised): 3.2 min on 16 vCPUs (AMD EPYC)."]}}